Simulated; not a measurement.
{"formula": "Pd3InBi2", "space_group": "Cmcm", "property": "relaxed structure and formation energy", "method": {"name": "r²SCAN", "program": "dft", "known_error": "On compounds other than oxides and halides in our tests, it missed measured formation enthalpies by 0.06 eV per atom and volumes by 1.6% on average. Its competing phases and elements may have used any of our builds. Put on one zero, their energies agreed within 0.13 meV per atom in nine of ten, but about one magnetic run in fifty ended in another state."}, "notes": ["A learned potential took the relaxation's first steps, and DFT finished it. No distortion of lower symmetry was looked for, except any that an order of spins or orbitals brings, so the crystal may be unstable against one.", "The values with spin–orbit coupling rest on a further run, with no atom moved. All the others leave it out. In our tests on four compounds of Pb, formation energies lay 0.12 eV per atom below measured enthalpies on average without the coupling, and 0.03 below with it.", "The hull is built from a list of measured and predicted phases of these elements, in the same method. Most of those were relaxed by a learned potential and then loosely by DFT, which in a few left the potential's cell as it was.", "In our tests the cohesive energies of 22 transition metals missed by 0.4 eV per atom on average, and a compound carries its elements' errors in proportion.", "Without spin–orbit coupling, which lowers free atoms of Tl, Pb, Bi and Po, the cohesive energy is too high.", "The states at the Fermi level are averaged over about 0.1 eV.", "A label such as Pd1 counts that element's sites, in the structure's order.", "The formation energy is relative to fcc Pd (ferromagnetic in r²SCAN, unlike the real metal; the moments lower that metal by about 10 meV per Pd atom), tetragonal In and rhombohedral Bi.", "Our list of phases has no other structure of this formula, so none was compared."], "structure": {"cell": {"a": 12.686, "b": 7.251, "c": 5.666}, "sites": [["Pd", "4a", 0, 0, 0], ["Pd", "8e", 0.3394, 0, 0], ["In", "4c", 0, 0.3365, 0.25], ["Bi", "8g", 0.1656, 0.8336, 0.25]], "relaxed_in": "r²SCAN", "before_relaxation": {"source": "a calculated one from the Alexandria database", "space_group": "Cmcm", "cell": {"a": 12.712, "b": 7.38, "c": 5.707}, "sites": [["Pd", "4a", 0, 0, 0], ["Pd", "8e", 0.3401, 0, 0], ["In", "4c", 0, 0.3312, 0.25], ["Bi", "8g", 0.167, 0.8328, 0.25]]}}, "values": {"formation_energy_eV_per_atom": -0.362, "energy_above_hull_meV_per_atom": 36, "cohesive_energy_eV_per_atom": 3.57, "band_gap_eV": 0.0, "states_at_fermi_level_per_eV_per_atom": 0.46, "unenhanced_sommerfeld_coefficient_mJ_per_K2_per_mol_of_atoms": 1.09, "density_g_per_cm3": 10.86, "volume_Å3_per_atom": 21.72, "magnetic_order": "none", "formation_energy_with_spin_orbit_eV_per_atom": -0.322, "band_gap_with_spin_orbit_eV": 0.0, "states_at_fermi_level_with_spin_orbit_per_eV_per_atom": 0.45, "dimensions_of_bonding": 3, "is_polar": false, "nearest_neighbours_Å": {"Pd–In": 2.75, "Pd–Bi": 2.8}, "neighbours": {"Pd1": "4 Bi at 2.81 Å, 2 In at 2.82 Å and 2 Pd at 2.83 Å", "Pd2": "2 In at 2.75 Å, 4 Bi (2 at 2.80 and 2 at 2.89 Å) and 2 Pd at 2.83 Å", "In": "6 Pd (4 at 2.75 and 2 at 2.82 Å)", "Bi": "6 Pd (2 at 2.80, 2 at 2.81 and 2 at 2.89 Å)"}, "shortest_distances_of_other_pairs_Å": {"In–In": 3.69, "Bi–Bi": 3.72, "In–Bi": 3.74}, "lowest_mixture_of_other_formulas": [{"formula": "Pd13In9", "space_group": "P-3m1", "share_of_atoms": 0.407, "formation_energy_eV_per_atom": -0.588, "structure_is_by_analogy": true}, {"formula": "PdBi", "space_group": "P6_3/mmc", "share_of_atoms": 0.37, "formation_energy_eV_per_atom": -0.298, "structure_is_from": "the Materials Project"}, {"formula": "PdBi2", "space_group": "Fm-3m", "share_of_atoms": 0.222, "formation_energy_eV_per_atom": -0.214, "structure_is_from": "Alexandria"}], "energy_above_that_mixture_meV_per_atom": 36}, "notes_on_the_results": {"notes": ["The PdBi₂ in the mixture lies 18 meV per atom below a measured form, which is in space group C2/m (COD 9012855).", "No lower state came from starting with parallel spins."]}, "run_times": {"relaxation_and_ground_state": ["The learned potential PET-MAD, first guess at the structure, which DFT may not use (12 atoms): 16 s on 4 vCPUs (AMD EPYC).", "r²SCAN single point, 4 runs (12 atoms): from 16 s (120 k-points, light settings) to 28 s (120 k-points, spin-polarised, light settings) on 4 vCPUs (Intel Xeon), summing to 90 s.", "r²SCAN single point (12 atoms, 360 k-points): 14 s on 16 vCPUs (Intel Xeon).", "r²SCAN relaxation, 2 runs (12 atoms): 15 s (175 k-points, 6 steps) and 20 s (360 k-points, 4 steps) on 16 vCPUs (Intel Xeon).", "r²SCAN single point with band energies (12 atoms, 160 k-points, bands at 166 k-points): 43 s on 16 vCPUs (Intel Xeon).", "r²SCAN single point with density of states (12 atoms, 80 k-points, 640-point k-mesh for the density of states): 14 s on 16 vCPUs (Intel Xeon).", "r²SCAN+SOC single point with density of states (12 atoms, 80 k-points, 640-point k-mesh for the density of states): 79 s on 16 vCPUs (Intel Xeon).", "Together these used 56 vCPU-minutes."]}}